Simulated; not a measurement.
{"formula": "CsTl2InCl6", "space_group": "R-3", "property": "spin–orbit splittings at the band edges", "method": {"name": "r²SCAN with spin–orbit coupling", "program": "dft", "known_error": "In our tests on 11 semiconductors with no atom heavier than tellurium, r²SCAN's split-off energies were typically 5% under the measured ones (in Carrier and Wei, arXiv:cond-mat/0403409), while its gaps are usually too narrow, and its spin splittings have had only one test against measurement (Sakano et al., arXiv:1205.3005)."}, "notes": ["The bands, and so the gap, were made self-consistent with spin–orbit coupling, with no atom moved.", "The crystal has an inversion, which with time reversal keeps every level twofold, so no band's spins are split.", "The ground state's gap with the coupling is from another run, whose band edges were sought in another way.", "Coordinates of k are in the reciprocal axes of the conventional cell.", "The remaining notes are on the crystal's structure and ground state.", "Without spin–orbit coupling, the gap in r²SCAN+rVV10 of a halide of Tl or Pb is typically about 10% too narrow."], "caution": "The crystal's structure or ground state is in some doubt; see the notes after the results.", "values": {"r²SCAN_gap_without_the_coupling_eV": 4.12, "r²SCAN_gap_with_the_coupling_eV": 4.06, "valence_top_at": "zone-boundary point k = (0, 0, 1.5)", "conduction_bottom_at": "zone-boundary point k = (0, 0.5, 1)", "valence_spin_splitting_meV": 0, "valence_spin_splitting_coefficient_α_eV_Å": 0, "conduction_spin_splitting_meV": 0, "conduction_spin_splitting_coefficient_α_eV_Å": 0}, "structure": {"cell": {"a": 8.24, "c": 16.93}, "sites": [["Cs", "3a", 0, 0, 0], ["Tl", "6c", 0, 0, 0.2698], ["In", "3b", 0, 0, 0.5], ["Cl", "18f", 0.0161, 0.2562, 0.5872]], "relaxed_in": "r²SCAN+rVV10", "starting_structure": "a calculated one from the Alexandria database"}, "ground_state": {"method": "r²SCAN+rVV10", "program": "dft", "energy_above_hull_meV_per_atom": 60, "magnetic_order": "none"}, "notes_on_the_results": {"notes": ["Without the coupling, neither edge is a threefold level that lies clear of the other bands, so no split-off energy is given.", "The remaining notes are on the crystal's structure and ground state.", "The crystal's relaxation moved far from the starting structure.", "The crystal's relaxation began in space group R3 with 10 atoms in the primitive cell, and ended within 0.03 Å of the higher symmetry of space group R-3."]}, "run_times": {"this_property": ["r²SCAN single point, 2 runs (10 atoms): 10 s (3×3×3 k-mesh) and 19 s (5×5×5 k-mesh) on 4 vCPUs (Intel Xeon).", "r²SCAN single point with band energies, 2 runs (10 atoms, 3×3×3 k-mesh): 25 s (bands at 25 k-points) and 27 s (bands at 48 k-points) on 4 vCPUs (Intel Xeon).", "r²SCAN+SOC single point with band energies (10 atoms, 3×3×3 k-mesh, with a search for the band edges over many further k-points): 8 s on 16 vCPUs (Intel Xeon).", "Together these used 7.5 vCPU-minutes."]}}